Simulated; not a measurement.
{"property": "formation energy and charge levels of a defect in a 2D semiconductor or insulator", "host": "monolayer MoTe₂ (2H)", "formula": "MoTe2", "defect": "Cu on a site of Mo beside a vacancy on a site of Te", "symbol": "Cu_Mo–v_Te", "series": ["Atoms on a site of Mo, beside a vacancy on a site of Te, in monolayer MoTe₂, with what is put in changing", "Monolayers with Cu on the site of a cation beside a vacancy on the site of an anion, with the host changing"], "method": "Plane-wave PAW DFT in our DFT code, on a free-standing monolayer that repeats only in its plane, with no symmetry and no vibrations. r²SCAN+rVV10 made 107 rough relaxations in a cell of 36 sites at one k-point, from different sites, remade bonds, random moves and net spins, and from the lowest neutral shapes among 120 relaxations in a learned potential. The search had no starts from the learned potential PET-MAD. In 3,051 other cases its starts gave a neutral form over 0.1 eV (4% of a typical gap) below the other first starts' in 1.0%, and such a form of another defect in 2.4%. That test covered only neutral states. r²SCAN+rVV10 relaxed the lowest few at each charge in the main cell of 108 sites at Γ, and HSE06, which has no dispersion here, relaxed the lowest few of those, and each charge's shape at the next. r²SCAN+rVV10 also tried HSE06's lowest. rev-vdW-DF2 relaxed only r²SCAN+rVV10's lowest, or failing that HSE06's. Each of these three functionals has its own lattice, which is held. Forces were brought under 0.025 eV/Å. The charges from −2 to +2 were tried. The screened hybrid is a single point on HSE06's structure. It is r²SCAN with a share of exact exchange that follows the sheet's calculated screening, from 5% at short range to 100% at long range. Spin–orbit coupling is only in the values that name it, which are single points with any moment along the normal. Each listed charge's lowest state in the main cell was tested by our DFT code's search for lower electronic states. A charged cell is corrected to a lone defect by our own form of the dielectric-slab correction (after Komsa and others, Phys. Rev. X 4, 031044), with r²SCAN+rVV10's static polarisabilities and the far atoms' potentials.", "lab_check_and_known_error": "This kind missed its lab check for levels, sites and ionisation energies, and passed it for the type of doping. The levels were measured by tunnelling in Mo and W dichalcogenides on substrates, while these sheets are free, and are themselves uncertain by 0.1 to 0.35 eV. With spin–orbit shifts added, HSE06's one-electron levels missed 21 measured depths by 0.30 eV on average (14% of the gap, against a mark of 10%), mostly by being shallower, and ordered 87% of clearly different pairs rightly. Its charge transition levels missed 12 by 0.29 eV (15%), the screened hybrid's by 0.27 (14%), and both ordered only 55% rightly. HSE06 had the measured type of doping in 24 of 26 cases, and the site, shape or spin in 10 of 14, some of them measured on thicker crystals, and two hosts' ionisation energies missed by 3% on average. Before doubtful measurements were set aside those were 25 of 29, 10 of 15 and, for three hosts, 6%. No formation energy was checked against a measurement. In r²SCAN+rVV10, and mostly in Mo and W dichalcogenides, a cell about twice as large moved formation energies and levels by 0.02 eV on average (under 1% of the mean energy or gap), though a shallow carrier's can move by 0.2. In that functional VASP repeated 49 formation energies to 0.02 eV on average (0.7% of their mean size), and 99 levels to under 0.01 eV (0.3% of the gap). In 59 cases from across this kind, a search with three times the starts found an HSE06 state that was over 0.1 eV lower (4% of a typical gap) at 10 of 195 charges, by up to 0.85 eV, though at none in a Mo or W dichalcogenide.", "definitions": "A defect counts as named while its guests stay near their sites and no other atom leaves its own by most of a bond. Other defects of the same atoms, such as swaps, weren't searched in full. Charge transition levels are thermodynamic, between the lowest shapes and spins found at each charge, and include the weakly screened energy of charging a sheet in vacuum. Of the band gaps, only the screened hybrid's and G₀W₀'s have that energy too, so a level just beyond another method's edge (a negative depth) can be inside a free sheet's gap. The screened hybrid's depths can be a few tenths of an eV too large, as its gap is mostly wider than G₀W₀'s and lacks spin–orbit coupling. A substrate or a dielectric would narrow the gap, and make donors and acceptors shallower. A carrier spreads over the cell if its mean weight on the outer half of the atoms is over 60% of that on all. A charge that is only such a carrier isn't counted, and a method that doesn't hold a charge has no value for its levels. A defect that is positive at mid-gap acts as a donor, and one that is negative as an acceptor, while a neutral one may still be a deep trap. There two charges are given where a level lies within 0.1 eV, and a neutral defect's spread carrier counts as given up. The screening length is 2π times the in-plane polarisability. One-electron levels are Kohn–Sham eigenvalues above that method's valence band, aligned by the far atoms with no charge correction. They're among the ten bands on either side of the last filled one, less those that spread over the cell. Without spin or spin–orbit coupling each holds two electrons. HSE06's solid reservoirs have r²SCAN+rVV10's cells, which are scaled to its own minimum unless they hold layers, chains or molecules. In a limit that is rich in one of the host's elements, the monolayer sets the other's, and no further compound is considered. A method in which the monolayer is unstable against its elements has no such limits. Heights count from the bent sheet, and nearest atoms are in Å from the defect's middle, with z along the normal. Moments are Hirshfeld's. A small v is a vacancy.", "notes": ["Cu_Mo–v_Te(+1) has opposed moments in HSE06, which favours them, so it may be a broken-symmetry stand-in for the true spin state. Its largest moment is 1.1 μB there, and 1.0 in r²SCAN+rVV10.", "Cu_Mo–v_Te(0) has opposed moments in HSE06, which favours them, so it may be a broken-symmetry stand-in for the true spin state. Its largest moment is 1.3 μB there, and 1.2 in r²SCAN+rVV10.", "Cu_Mo–v_Te(-1) is counted, in r²SCAN+rVV10 and the runs that start from it, with a net spin of 2 μB.", "Cu_Mo–v_Te(-1) has another spin within 0.05 eV in HSE06, so its spin is undecided.", "Cu_Mo–v_Te(-1) has opposed moments in HSE06, which favours them, so it may be a broken-symmetry stand-in for the true spin state. Its largest moment is 1.4 μB there, and 1.0 in r²SCAN+rVV10.", "Cu_Mo–v_Te(-2) has another spin within 0.05 eV in HSE06, so its spin is undecided.", "Cu_Mo–v_Te(-2) has opposed moments in HSE06, which favours them, so it may be a broken-symmetry stand-in for the true spin state. Its largest moment is 1.3 μB there, and 1.1 in r²SCAN+rVV10.", "In HSE06 the level to the charge +2 lies well inside the valence band, and isn't listed.", "In HSE06 and the screened hybrid the charge -2 is stable over less than 0.15 eV, which is within the method's error."], "host_values": {"lattice_constants_Å": {"HSE06": [3.512], "r²SCAN+rVV10": [3.54], "rev-vdW-DF2": [3.538]}, "bonds_in_HSE06_Å": {"Mo–Te": [2.7]}, "band_gap_eV": {"HSE06": 1.57, "screened hybrid": 1.9, "r²SCAN+rVV10": 1.17, "rev-vdW-DF2": 1.11, "r²SCAN+rVV10 with spin–orbit coupling": 1.04, "G₀W₀ from r²SCAN, on HSE06's structure": 1.67}, "valence_band_from_the_vacuum_eV": {"HSE06": -5.22, "screened hybrid": -5.4, "r²SCAN+rVV10": -5.08, "rev-vdW-DF2": -5.08, "r²SCAN+rVV10 with spin–orbit coupling": -4.95}, "static_screening_length_in_r²SCAN+rVV10_Å": 67.6, "carriers_trapped_by_the_perfect_sheet": {"about": "In the same cells and methods, the sheet with no defect was searched for a pair of holes or of electrons that traps itself, from joined atoms and broken bonds, and in HSE06 for a single carrier, from a few distortions. A positive depth means that they are lower trapped than in the band, and a negative one that the state is metastable. No barrier to trapping was calculated, and none of this was checked against a measurement.", "states": [{"carriers": "an electron", "structure_in_HSE06": "No bond is made or broken. The largest moment is 0.78 μB, on Mo.", "transition": "(0/-1)", "below_the_conduction_band_eV": {"HSE06": -0.06, "screened hybrid": 0.02}}, {"carriers": "two electrons", "structure_in_HSE06": "No bond is made or broken. The largest moment is 0.80 μB, on Mo.", "transition": "(0/-2)", "below_the_conduction_band_eV": {"HSE06": -0.33, "screened hybrid": -0.24}}]}, "formation_energy_eV_per_formula_unit": {"HSE06": -1.0, "r²SCAN+rVV10": -0.66, "rev-vdW-DF2": -0.53}}, "formation_energy_when_neutral_eV": {"from fcc Cu, bcc Mo and solid Te (P3_121)": {"HSE06": 4.29, "r²SCAN+rVV10": 4.09, "rev-vdW-DF2": 4.16}, "on the two limits": "They are lower bounds, since a guest's own compounds with the host's elements may form first, which can raise them by several eV.", "Mo-rich, with Cu from fcc Cu": {"HSE06": 3.79, "r²SCAN+rVV10": 3.76, "rev-vdW-DF2": 3.89}, "Te-rich, with Cu from fcc Cu": {"HSE06": 3.29, "r²SCAN+rVV10": 3.43, "rev-vdW-DF2": 3.63}}, "energy_to_part_it_into_its_two_neutral_defects_eV": {"HSE06": 1.83, "r²SCAN+rVV10": 1.81, "rev-vdW-DF2": 1.57}, "charge_with_the_Fermi_level_at_mid_gap": {"HSE06": "0 or -1", "screened hybrid": "0", "r²SCAN+rVV10": "0", "rev-vdW-DF2": "0"}, "charges_stable_within_the_gap": {"HSE06": [1, 0, -1, -2], "screened hybrid": [1, 0, -1, -2]}, "charge_transition_levels": [{"transition": "(+1/0)", "from_the_vacuum_eV": {"HSE06": -5.01, "screened hybrid": -4.95, "r²SCAN+rVV10": -5.0, "rev-vdW-DF2": -4.99, "r²SCAN+rVV10 with spin–orbit coupling": -4.97}, "above_the_valence_band_eV": {"HSE06": 0.2, "screened hybrid": 0.44, "r²SCAN+rVV10": 0.07, "rev-vdW-DF2": 0.09, "r²SCAN+rVV10 with spin–orbit coupling": -0.03}, "below_the_conduction_band_eV": {"HSE06": 1.37, "screened hybrid": 1.46, "r²SCAN+rVV10": 1.1, "rev-vdW-DF2": 1.01, "r²SCAN+rVV10 with spin–orbit coupling": 1.06}}, {"transition": "(0/-1)", "caution": "Some of these results are doubtful; see the notes after them.", "from_the_vacuum_eV": {"HSE06": -4.36, "screened hybrid": -4.31, "r²SCAN+rVV10": -4.33, "rev-vdW-DF2": -4.43, "r²SCAN+rVV10 with spin–orbit coupling": -4.31}, "above_the_valence_band_eV": {"HSE06": 0.86, "screened hybrid": 1.09, "r²SCAN+rVV10": 0.74, "rev-vdW-DF2": 0.65, "r²SCAN+rVV10 with spin–orbit coupling": 0.64}, "below_the_conduction_band_eV": {"HSE06": 0.71, "screened hybrid": 0.81, "r²SCAN+rVV10": 0.43, "rev-vdW-DF2": 0.45, "r²SCAN+rVV10 with spin–orbit coupling": 0.4}, "notes_on_the_results": {"caution": ["At the charge -1, r²SCAN+rVV10 has another shape or spin than HSE06, and rev-vdW-DF2 starts from that."]}}, {"transition": "(-1/-2)", "from_the_vacuum_eV": {"HSE06": -3.71, "screened hybrid": -3.68, "r²SCAN+rVV10": -3.7, "rev-vdW-DF2": -3.65, "r²SCAN+rVV10 with spin–orbit coupling": -3.68}, "above_the_valence_band_eV": {"HSE06": 1.5, "screened hybrid": 1.72, "r²SCAN+rVV10": 1.38, "rev-vdW-DF2": 1.43, "r²SCAN+rVV10 with spin–orbit coupling": 1.27}, "below_the_conduction_band_eV": {"HSE06": 0.07, "screened hybrid": 0.19, "r²SCAN+rVV10": -0.21, "rev-vdW-DF2": -0.32, "r²SCAN+rVV10 with spin–orbit coupling": -0.23}, "notes_on_the_results": {"caution": ["In HSE06 and the screened hybrid the perfect sheet's own level for trapped electrons is deeper than this one or within 0.2 eV of it, so in this step the defect holds them little better, if at all. At the charge -1, r²SCAN+rVV10 has another shape or spin than HSE06, and rev-vdW-DF2 starts from that."]}}], "agreement_of_the_methods": "HSE06, r²SCAN+rVV10 and rev-vdW-DF2 agree on the sign of the formation energy from the elements, and span 0.20 eV, or 5% of the largest. HSE06, screened hybrid, r²SCAN+rVV10 and rev-vdW-DF2 agree on its charge at mid-gap, though a level lies close to there. From the vacuum, the 4 functionals' (+1/0) levels span 0.06 eV, or 4% of HSE06's gap. From the vacuum, the 4 functionals' (0/-1) levels span 0.12 eV, or 8% of HSE06's gap. From the vacuum, the 4 functionals' (-1/-2) levels span 0.06 eV, or 4% of HSE06's gap.", "states": [{"charge": 1, "method": "HSE06", "net_spin_μB": 2, "structure": "One Te lies 1.79 Å inwards and 0.08 Å sideways from a site of Te, with 2 Mo at 2.55 Å and 1 Cu at 2.67 Å. One Cu lies 0.71 Å sideways from a site of Mo, with 5 Te at 2.53 (×4) and 2.67 Å and 2 Mo at 3.05 Å. A site of Te is empty, and around it Mo–Mo is 4.32 Å, against 3.51 Å in the perfect sheet. Of the host's atoms, these have drawn together: Mo–Mo from 3.51 to 3.09 Å and Mo–Mo from 3.51 to 3.11 Å.", "largest_moments_μB": ["Mo 1.08", "Mo 1.05", "Mo -0.71", "Mo 0.50", "Mo -0.40", "Mo 0.39", "Mo -0.29"], "Bader_charges_e": ["Te -0.29", "Cu +0.08"], "one_electron_levels_in_the_gap_eV": {"HSE06": ["0.07: up, filled, 68% on Mo, 30% on Te", "0.67: up, empty, 63% on Mo, 36% on Te", "0.87: up, empty, 73% on Te, 15% on Cu, 13% on Mo", "1.22: up, empty, 71% on Mo, 28% on Te", "1.29: up, empty, 59% on Mo, 41% on Te", "1.40: up, empty, 56% on Te, 43% on Mo", "1.52: up, empty, 60% on Mo, 39% on Te", "0.90 (×2): down, empty, 50% on Te, 42% on Mo, 8% on Cu", "0.95: down, empty, 62% on Mo, 32% on Te, 5% on Cu", "1.40 (×2): down, empty, 66% on Mo, 34% on Te"], "r²SCAN+rVV10 with spin–orbit coupling": ["0.02 (×2): filled", "0.29: empty", "0.39: empty", "0.43: empty", "0.46 (×2): empty", "0.80: empty", "0.83: empty", "0.88: empty", "0.95: empty", "1.01: empty"]}, "charge_correction_eV": 0.66, "nearest_atoms": ["Te 0.02 0.63 0.00", "Cu 0.00 -2.04 0.00", "Te -1.83 -2.35 1.73", "Te -1.83 -2.34 -1.72", "Te 1.84 -2.34 1.72", "Te 1.84 -2.34 -1.71", "Mo -2.14 1.99 0.00", "Mo 2.18 2.00 0.00", "Mo 1.86 -4.45 0.00", "Mo -1.87 -4.45 0.00", "Te -1.77 3.78 -1.91", "Te 1.75 3.79 -1.90", "Te -1.77 3.78 1.91", "Te 1.75 3.79 1.91", "Te -3.59 0.69 -1.85", "Te -3.59 0.69 1.85", "Te 3.59 0.69 -1.86", "Te 3.59 0.69 1.87", "Mo -3.67 -1.29 0.00", "Mo 3.70 -1.29 0.00", "Te 0.00 -5.38 1.76", "Te 0.00 -5.38 -1.76", "Mo -0.01 4.59 0.00"], "next_states_found": [{"higher_by_eV": {"HSE06": 0.14}, "net_spin_μB": 0, "structure": "One Te lies in the sheet's middle plane, in a hollow, with 2 Mo at 2.51 Å and 1 Cu at 2.52 Å. One Cu lies 1.09 Å sideways from a site of Mo, with 5 Te at 2.52 and 2.56 (×4) Å and 2 Mo at 2.82 Å. A site of Te is empty, and around it Mo–Mo is 2.97 Å, against 3.51 Å in the perfect sheet. A site of Te is empty, and around it Mo–Mo is 2.97 Å, against 3.51 Å in the perfect sheet. Of the host's atoms, these have drawn together: Mo–Mo from 3.51 to 2.97 Å and Mo–Mo from 3.51 to 3.09 Å (×2). Its moments are opposed (a broken-symmetry state), so this isn't a true gap between multiplets."}, {"higher_by_eV": {"HSE06": 0.24}, "net_spin_μB": 2, "structure": "One Te lies 1.38 Å sideways from a site of Mo, with 1 Cu at 2.50 Å and 2 Mo at 2.52 Å. From it, that site's other neighbours are 4 Te at 3.62 Å. One Cu lies 1.11 Å sideways from a site of Mo, with 5 Te at 2.50 and 2.62 (×4) Å and 2 Mo at 2.76 Å. A site of Te is empty, and around it Mo–Mo is 2.97 Å, against 3.51 Å in the perfect sheet. A site of Te is empty, and around it Mo–Mo is 2.97 Å, against 3.51 Å in the perfect sheet. Of the host's atoms, these have drawn together: Mo–Mo from 3.51 to 2.97 Å and Mo–Mo from 3.51 to 3.10 Å (×2)."}]}, {"charge": 0, "method": "HSE06", "net_spin_μB": 3, "structure": "One Te lies 1.79 Å inwards and 0.13 Å sideways from a site of Te, with 2 Mo at 2.56 Å and 1 Cu at 2.64 Å. One Cu lies 0.74 Å sideways from a site of Mo, with 5 Te at 2.53 (×4) and 2.64 Å and 2 Mo at 3.03 Å. A site of Te is empty, and around it Mo–Mo is 4.24 Å, against 3.51 Å in the perfect sheet. Of the host's atoms, these have drawn together: Mo–Mo from 3.51 to 3.09 Å and Mo–Mo from 3.51 to 3.16 Å.", "largest_moments_μB": ["Mo 1.31", "Mo 1.20", "Mo -0.62", "Mo 0.55", "Mo 0.54", "Mo -0.31", "Mo 0.25"], "Bader_charges_e": ["Te -0.32", "Cu +0.07"], "one_electron_levels_in_the_gap_eV": {"HSE06": ["0.22: up, filled, 67% on Mo, 32% on Te", "0.85: up, empty, 73% on Te, 14% on Cu, 13% on Mo", "1.07: up, empty, 64% on Mo, 34% on Te", "1.41: up, empty, 62% on Mo, 38% on Te", "1.47 (×2): up, empty, 52% on Mo, 46% on Te", "0.18: down, filled, 71% on Mo, 28% on Te", "0.88: down, empty, 73% on Te, 14% on Cu, 13% on Mo", "0.92: down, empty, 60% on Mo, 34% on Te, 6% on Cu", "1.11: down, empty, 71% on Mo, 27% on Te"], "r²SCAN+rVV10 with spin–orbit coupling": ["0.03: filled", "0.16 (×2): filled", "0.43: empty", "0.48 (×2): empty", "0.56: empty", "0.78: empty", "0.91: empty", "0.96: empty", "1.03: empty"]}, "nearest_atoms": ["Te 0.01 0.60 0.00", "Cu -0.02 -2.05 0.00", "Te -1.85 -2.35 1.73", "Te -1.85 -2.35 -1.73", "Te 1.82 -2.31 1.71", "Te 1.82 -2.31 -1.71", "Mo 2.14 2.01 0.00", "Mo -2.10 2.06 0.00", "Mo 1.86 -4.41 0.00", "Mo -1.87 -4.45 0.00", "Te -3.55 0.69 1.81", "Te -3.55 0.69 -1.82", "Te 1.77 3.82 1.89", "Te -1.75 3.83 1.92", "Te 1.77 3.82 -1.89", "Te -1.75 3.83 -1.92", "Te 3.60 0.71 1.85", "Te 3.60 0.71 -1.85", "Mo 3.67 -1.28 0.00", "Mo -3.69 -1.34 0.00", "Te 0.01 -5.36 -1.76", "Te 0.01 -5.36 1.76", "Mo 0.00 4.64 0.00"], "next_states_found": [{"higher_by_eV": {"HSE06": 0.05}, "net_spin_μB": 5, "structure": "One Te lies 1.79 Å inwards and 0.19 Å sideways from a site of Te, with 2 Mo at 2.57 Å and 1 Cu at 2.62 Å. One Cu lies 0.78 Å sideways from a site of Mo, with 5 Te at 2.60 (×4) and 2.62 Å and 2 Mo at 2.95 Å. A site of Te is empty, and around it Mo–Mo is 4.21 Å, against 3.51 Å in the perfect sheet. Of the host's atoms, these have drawn together: Mo–Mo from 3.51 to 3.13 Å (×2). Its moments are opposed (a broken-symmetry state), so this isn't a true gap between multiplets."}, {"higher_by_eV": {"HSE06": 0.08}, "net_spin_μB": 1, "structure": "One Te lies 1.79 Å inwards and 0.12 Å sideways from a site of Te, with 2 Mo at 2.55 Å and 1 Cu at 2.66 Å. One Cu lies 0.74 Å sideways from a site of Mo, with 5 Te at 2.53 (×4) and 2.66 Å and 2 Mo at 3.05 Å. A site of Te is empty, and around it Mo–Mo is 4.25 Å, against 3.51 Å in the perfect sheet. Of the host's atoms, these have drawn together: Mo–Mo from 3.51 to 3.12 Å and Mo–Mo from 3.51 to 3.13 Å. Its moments are opposed (a broken-symmetry state), so this isn't a true gap between multiplets."}]}, {"charge": -1, "method": "HSE06", "net_spin_μB": 4, "structure": "One Te lies 1.79 Å inwards and 0.23 Å sideways from a site of Te, with 2 Mo at 2.58 Å and 1 Cu at 2.61 Å. One Cu lies 0.81 Å sideways from a site of Mo, with 5 Te at 2.60 (×4) and 2.61 Å and 2 Mo at 2.94 Å. A site of Te is empty, and around it Mo–Mo is 4.16 Å, against 3.51 Å in the perfect sheet. Of the host's atoms, these have drawn together: Mo–Mo from 3.51 to 3.12 Å.", "largest_moments_μB": ["Mo 1.40", "Mo 1.28", "Mo -0.62", "Mo 0.56", "Mo 0.49", "Mo -0.30", "Te 0.24"], "Bader_charges_e": ["Te -0.30", "Cu +0.13"], "one_electron_levels_in_the_gap_eV": {"HSE06": ["0.08: up, filled, 67% on Mo, 31% on Te", "0.23: up, filled, 67% on Mo, 31% on Te", "0.38: up, filled, 75% on Te, 14% on Mo, 11% on Cu", "1.17: up, empty, 60% on Mo, 37% on Te", "1.46: up, empty, 64% on Mo, 36% on Te", "1.53: up, empty, 58% on Te, 41% on Mo", "0.23: down, filled, 70% on Mo, 29% on Te", "1.08: down, empty, 56% on Mo, 37% on Te, 7% on Cu", "1.25 (×2): down, empty, 48% on Te, 43% on Mo, 9% on Cu"], "r²SCAN+rVV10 with spin–orbit coupling": ["0.04: filled", "0.15 (×2): filled", "0.29 (×2): filled", "0.50: empty", "0.56: empty", "0.60: empty", "0.95: empty", "0.99: empty", "1.03: empty"]}, "charge_correction_eV": 0.63, "nearest_atoms": ["Te 0.01 0.54 0.00", "Cu -0.03 -2.07 0.01", "Mo 2.11 2.03 0.00", "Mo -2.05 2.09 0.00", "Te -1.90 -2.31 1.78", "Te -1.90 -2.31 -1.78", "Te 1.88 -2.27 1.77", "Te 1.87 -2.27 -1.76", "Mo -1.86 -4.37 0.00", "Mo 1.86 -4.33 0.00", "Te -3.53 0.71 -1.79", "Te -3.53 0.71 1.80", "Te 1.77 3.86 -1.88", "Te 1.77 3.86 1.88", "Te -1.74 3.87 -1.92", "Te -1.74 3.87 1.92", "Te 3.59 0.74 -1.84", "Te 3.59 0.74 1.84", "Te 0.01 -5.29 1.76", "Te 0.01 -5.29 -1.75", "Mo 3.69 -1.26 0.00", "Mo -3.70 -1.34 0.00", "Mo 0.00 4.69 0.00"], "next_states_found": [{"higher_by_eV": {"HSE06": 0.01}, "net_spin_μB": 2, "structure": "One Te lies 1.79 Å inwards and 0.24 Å sideways from a site of Te, with 2 Mo at 2.58 Å and 1 Cu at 2.60 Å. One Cu lies 0.81 Å sideways from a site of Mo, with 5 Te at 2.60 Å and 2 Mo at 2.96 Å. A site of Te is empty, and around it Mo–Mo is 4.13 Å, against 3.51 Å in the perfect sheet. Of the host's atoms, these have drawn together: Mo–Mo from 3.51 to 3.11 Å. Its moments are opposed (a broken-symmetry state), so this isn't a true gap between multiplets."}]}, {"charge": -2, "method": "HSE06", "net_spin_μB": 3, "structure": "One Te lies 1.79 Å inwards and 0.25 Å sideways from a site of Te, with 2 Mo at 2.58 Å and 1 Cu at 2.63 Å. One Cu lies 0.85 Å sideways from a site of Mo, with 5 Te at 2.59 (×4) and 2.63 Å and 2 Mo at 2.92 Å. A site of Te is empty, and around it Mo–Mo is 4.18 Å, against 3.51 Å in the perfect sheet.", "largest_moments_μB": ["Mo 1.34", "Mo 1.32", "Mo -0.65", "Mo -0.65", "Mo -0.31", "Mo 0.28", "Mo 0.27"], "Bader_charges_e": ["Te -0.31", "Cu +0.15"], "one_electron_levels_in_the_gap_eV": {"HSE06": ["0.12: up, filled, 66% on Mo, 31% on Te", "0.16: up, filled, 66% on Mo, 34% on Te", "0.47: up, filled, 75% on Te, 14% on Mo, 11% on Cu", "0.51: up, filled, 60% on Mo, 36% on Te, 5% on Cu", "1.48: up, empty, 72% on Mo, 28% on Te", "1.56: up, empty, 61% on Mo, 38% on Te", "0.21: down, filled, 72% on Mo, 27% on Te", "0.42: down, filled, 68% on Mo, 30% on Te", "1.22: down, empty, 55% on Mo, 38% on Te, 7% on Cu", "1.40: down, empty, 67% on Te, 17% on Cu, 17% on Mo"], "r²SCAN+rVV10 with spin–orbit coupling": ["0.13: filled", "0.18 (×2): filled", "0.39 (×2): filled", "0.44: filled", "0.77: empty", "0.92: empty"]}, "charge_correction_eV": 2.55, "nearest_atoms": ["Te 0.00 0.53 0.00", "Cu 0.00 -2.10 0.00", "Mo 2.09 2.05 0.00", "Mo -2.09 2.05 0.00", "Te 1.88 -2.27 1.77", "Te -1.89 -2.27 1.77", "Te 1.89 -2.26 -1.77", "Te -1.89 -2.26 -1.78", "Mo -1.88 -4.33 0.00", "Mo 1.88 -4.33 0.00", "Te -1.76 3.87 -1.89", "Te 1.76 3.87 -1.89", "Te -1.76 3.87 1.89", "Te 1.76 3.87 1.89", "Te -3.57 0.75 -1.83", "Te 3.57 0.75 -1.83", "Te -3.57 0.74 1.84", "Te 3.57 0.74 1.84", "Te 0.00 -5.26 1.73", "Te 0.00 -5.26 -1.74", "Mo 3.69 -1.26 0.00", "Mo -3.69 -1.26 0.00", "Mo 0.00 4.69 0.00"], "next_states_found": [{"higher_by_eV": {"HSE06": 0.0}, "net_spin_μB": 1, "structure": "One Te lies 1.78 Å inwards and 0.25 Å sideways from a site of Te, with 2 Mo at 2.57 Å and 1 Cu at 2.64 Å. One Cu lies 0.86 Å sideways from a site of Mo, with 5 Te at 2.59 (×4) and 2.64 Å and 2 Mo at 2.95 Å. A site of Te is empty, and around it Mo–Mo is 4.14 Å, against 3.51 Å in the perfect sheet. Its moments are opposed (a broken-symmetry state), so this isn't a true gap between multiplets."}, {"higher_by_eV": {"HSE06": 0.1}, "net_spin_μB": 3, "structure": "One Te lies 1.79 Å inwards and 0.20 Å sideways from a site of Te, with 2 Mo at 2.55 and 2.57 Å and 1 Cu at 2.66 Å. One Cu lies 0.84 Å sideways from a site of Mo, with 5 Te at 2.58 (×4) and 2.66 Å and 2 Mo at 2.93 and 2.98 Å. A site of Te is empty, and around it Mo–Mo is 4.10 Å, against 3.51 Å in the perfect sheet. Of the host's atoms, these have drawn together: Mo–Mo from 3.51 to 3.10 Å. Its moments are opposed (a broken-symmetry state), so this isn't a true gap between multiplets."}]}], "lowest_neutral_shapes_of_the_search": [{"method": "r²SCAN+rVV10, roughly, in the small cell", "above_the_lowest_eV": 0.0, "net_spin_μB": 3, "structure": "One Te lies 1.79 Å inwards and 0.13 Å sideways from a site of Te, with 2 Mo at 2.55 and 2.60 Å and 1 Cu at 2.64 Å. One Cu lies 0.72 Å sideways from a site of Mo, with 5 Te at 2.54 (×4) and 2.64 Å and 2 Mo at 3.00 and 3.05 Å. A site of Te is empty, and around it Mo–Mo is 4.30 Å, against 3.54 Å in the perfect sheet. Of the host's atoms, these have drawn together: Mo–Mo from 3.54 to 3.10 Å."}, {"method": "r²SCAN+rVV10, roughly, in the small cell", "above_the_lowest_eV": 0.2, "net_spin_μB": 1, "structure": "One Te lies 1.38 Å sideways from a site of Mo, with 1 Cu at 2.51 Å and 2 Mo at 2.54 Å. From it, that site's other neighbours are 4 Te at 3.60 Å. One Cu lies 1.13 Å sideways from a site of Mo, with 5 Te at 2.51 and 2.62 (×4) Å and 2 Mo at 2.74 Å. A site of Te is empty, and around it Mo–Mo is 3.00 Å, against 3.54 Å in the perfect sheet. A site of Te is empty, and around it Mo–Mo is 3.00 Å, against 3.54 Å in the perfect sheet. Of the host's atoms, these have drawn together: Mo–Mo from 3.54 to 3.00 Å, Mo–Mo from 3.54 to 3.11 Å and Mo–Mo from 3.54 to 3.14 Å."}, {"method": "r²SCAN+rVV10, roughly, in the small cell", "above_the_lowest_eV": 0.24, "net_spin_μB": 1, "structure": "One Cu lies 0.15 Å along the normal and 0.82 Å sideways from a site of Mo, with 5 Te at 2.51 (×2), 2.53 (×2) and 2.86 Å and 2 Mo at 3.00 and 3.04 Å. A site of Te is empty, and around it Mo–Mo is 3.81 Å, against 3.54 Å in the perfect sheet. The two sites are 2.71 Å apart."}], "run_times": ["r²SCAN+rVV10 single point in our DFT code (36 atoms): 14 s on 4 vCPUs (AMD EPYC).", "r²SCAN+rVV10 rough relaxations of the search, up to eight in turn, in our DFT code, 24 runs (35 atoms): 66 to 1,807 s each on 4 vCPUs (AMD EPYC 9755).", "relaxations with a learned potential, and not DFT (35 atoms): 3 s on one shared H100.", "r²SCAN+rVV10 single point in our DFT code, 7 runs (107 to 108 atoms): 43 to 269 s each on 16 vCPUs (AMD EPYC, AMD EPYC 9755, Intel Xeon 6975P-C).", "r²SCAN+rVV10 relaxation in our DFT code, 21 runs (107 atoms): 166 to 599 s each on 16 vCPUs (AMD EPYC 9755, Intel Xeon 6975P-C).", "HSE06 single point in our DFT code (108 atoms): 14 s on one H100.", "HSE06 relaxation in our DFT code, 21 runs (107 atoms): 18 to 54 s each on one H100.", "HSE06 search for a lower electronic state in our DFT code, 7 runs (107 atoms): 54 to 142 s each on one H100.", "r²SCAN+rVV10 search for a lower electronic state in our DFT code, 7 runs (107 atoms): 759 to 1,900 s each on 16 vCPUs (AMD EPYC 9755, Intel Xeon 6975P-C).", "screened hybrid single point in our DFT code (108 atoms): 31 s on one H200.", "screened hybrid single point with a search for a lower electronic state in our DFT code, 5 runs (107 atoms): 147 to 168 s each on one H100.", "rev-vdW-DF2 single point in our DFT code (108 atoms): 26 s on 16 vCPUs (AMD EPYC).", "rev-vdW-DF2 relaxation with a search for a lower electronic state in our DFT code, 5 runs (107 atoms): 321 to 668 s each on 16 vCPUs (AMD EPYC 9755, Intel Xeon 6975P-C).", "r²SCAN+rVV10 spin–orbit single point in our DFT code (108 atoms): 15 s on one H200.", "r²SCAN+rVV10 spin–orbit single point with a search for a lower electronic state in our DFT code, 5 runs (107 atoms): 58 to 90 s each on one H100."]}